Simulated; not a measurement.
{"step": "N2O* → NO* + N*", "covered_by": "O*, 10 in the cell, or 9.7 a nm²", "face": "Ir(111)", "about": "Part of a network of reactions for the thermal atomic layer deposition of Ir on itself. The slab was cut from the crystal at rev-vdW-DF2's lattice (a = 3.859 Å), and is 11.1 Å thick, with its lowest 67% of atoms held. In rev-vdW-DF2's tests of this slab with Cl, CO and an adatom, a finer k-mesh than the energies' moved an energy of adsorption by up to 0.02 eV (1.0%), a wider cell (where the site was the same) by 0.05 eV (2.3%), and more held layers by 0.06 eV (2.9%), where the percentages are of those energies' mean size.", "method": "Plane-wave PAW DFT in our DFT code. rev-vdW-DF2 made the structures and vibrations, from starts that learned potentials proposed, and r²SCAN+rVV10, optB88-vdW and RPBE are single points on those structures. optB88-vdW is close kin to rev-vdW-DF2, so their agreement shows little. RPBE has no dispersion, so it binds large fragments too weakly, to the slab and to each other. A star marks what is adsorbed. Energies are electronic, with no zero-point energy unless they say so. PET-MAD ran with D3 dispersion. The slab is Ir96, with its lowest 64 atoms held, in a cell of 1.03 nm² by 27.5 Å, with a dipole correction. Its k-mesh is 2×2 shifted for structures and 3×3 shifted for energies, which are extrapolated from a Gaussian smearing of 0.2 eV. Each energy had a search for lower electronic states. rev-vdW-DF2's also tested for a magnet, and the other methods have spin only where it found one. In a bond or a structure the slab's atoms are marked (s) and the layer's (l), and z is from the slab's highest atom under the layer alone. Atoms count as bonded within 1.22 times the sum of their covalent radii plus 0.1 Å, and hollows of different stacking aren't told apart. Wavenumbers are with the slab held still, so by the reduced mass the stretch of a bond to one of its atoms is too low, by up to about half where that atom is much the lighter. The layer is held still too, so the stretch of a heavy atom's bond to one of its light atoms can be several times too low. The layer's copies are spectators, and whatever the equation names is added to them. Every structure has that same count, which stay whole on the slab but are arranged anew, and its energy is taken against the layer alone, as its own search arranged it, which needn't be the lowest way. What is added can squeeze the spectators into the rest of a small cell, which can cost more than on a wide face at this coverage. Only a metal atom that is added, bare or in a complex, may bond to spectators, and not if one of its ligands is their like. Any other bond to one counts as another species, and so as another step. Whether such a layer would form, or last at a process's temperature, isn't tested here. Each reactant and product is at its lowest found, in a cell of its own with the whole layer. But N2O* was sought by landing the free molecule, so a lower form may lie behind a barrier. A path may pass through such a form, and the values still count from the given one.", "the_layer_alone_in_rev-vdW-DF2": {"copies_by_their_bonds": {"O to 3 Ir": 10}}, "search": "The learned potential PET-MAD began 18 scans and 40 guesses with the bonds half made, tried tops in 64 further arrangements of the spectators, and refined the lowest. DFT tried 2 of its lowest paths, and a lower one may exist. Moves between sites, of the spectators too, are taken to be faster than the step.", "known_errors": ["Against 15 barriers of small molecules on Ru, Rh, Ir and NiAl, derived from measurements (three are those of functionals that match molecular beams, one of them RPBE), the mean absolute error was 0.41 eV (46% of the mean size) in rev-vdW-DF2, 0.50 (55%) in r²SCAN+rVV10, 0.35 (39%) in optB88-vdW and 0.16 (18%) in RPBE. On average rev-vdW-DF2 put the 7 from the gas 0.56 eV (77%) too low, the 5 splittings on the surface 0.29 eV (31%) too low and the 3 recombinations 0.28 eV (22%) too high. In rev-vdW-DF2, 29 differences between them of over 0.2 eV (0.87 on average) were 58% off, and 86% had the right sign. So rev-vdW-DF2 missed our pass mark (0.2 eV and 25%, with differences under 50% off and 85% right in sign). RPBE met it. Trends between faces are barely tested. No measured case had a halogen, a precursor or a large ligand, or was on Mo or a silicide.", "That check is of clean faces. Among spectators only two values were checked, water's binding among O on Ru and CO's barrier to burning among O on Rh (with 0.44 of a layer, against the measured 0.5), and the mean absolute error was 0.18 eV (20% of the mean size) in rev-vdW-DF2, 0.33 (37%) in r²SCAN+rVV10, 0.18 (21%) in optB88-vdW and 0.27 (30%) in RPBE. These are too few for a pass.", "A lower arrangement may exist. A fragment that is no step's reactant has seldom had such a start.", "Of 161 random states and tops on covered faces, a search twice as long from another seed found one lower by over 0.1 eV for 29 (18%), by 1.12 eV at most, and only a higher one for 25. It found one for 1 of the 2 that had none.", "In 14 random cases with no spin in the narrower cells, VASP's r²SCAN+rVV10 gave the saddles' heights over their two ends within 0.008 eV of this program's on average (1.0% of their mean size), and 0.04 eV at worst."], "outcome": "The top is a saddle that was converged on DFT's forces, with a negative curvature along its mode. DFT relaxations from its two sides gave the structures before and after it. Those could stop at 0.05 eV/Å, so either may be a shelf and no true minimum.", "top_above_the_reactants_eV": {"covered": {"rev-vdW-DF2": 1.37, "r²SCAN+rVV10": 1.4, "optB88-vdW": 1.49, "RPBE": 1.83, "range": "0.46 eV, 30% of their mean size (0.12 eV without RPBE)"}, "clean": {"rev-vdW-DF2": 0.31, "r²SCAN+rVV10": 0.38, "optB88-vdW": 0.37, "RPBE": 0.33}}, "top_above_the_free_molecule_eV": {"covered": {"rev-vdW-DF2": 1.15, "r²SCAN+rVV10": 1.1, "optB88-vdW": 1.19, "RPBE": 1.95, "range": "0.85 eV, 63% of their mean size (0.09 eV without RPBE)", "signs": "agree"}, "clean": {"rev-vdW-DF2": -0.25, "r²SCAN+rVV10": -0.36, "optB88-vdW": -0.22, "RPBE": 0.59}}, "top_above_the_products_eV": {"covered": {"rev-vdW-DF2": 0.74, "r²SCAN+rVV10": 0.88, "optB88-vdW": 0.7, "RPBE": 0.7, "range": "0.18 eV, 24% of their mean size (0.18 eV without RPBE)"}, "clean": {"rev-vdW-DF2": 1.67, "r²SCAN+rVV10": 1.81, "optB88-vdW": 1.61, "RPBE": 1.5}}, "reaction_energy_eV": {"covered": {"rev-vdW-DF2": 0.63, "r²SCAN+rVV10": 0.52, "optB88-vdW": 0.8, "RPBE": 1.13, "range": "0.61 eV, 79% of their mean size (0.28 eV without RPBE)", "signs": "agree"}, "clean": {"rev-vdW-DF2": -1.36, "r²SCAN+rVV10": -1.42, "optB88-vdW": -1.24, "RPBE": -1.17}}, "rise_of_the_top_from_the_clean_face_eV": {"rev-vdW-DF2": 1.4, "r²SCAN+rVV10": 1.46, "optB88-vdW": 1.41, "RPBE": 1.36, "range": "0.10 eV, 7% of their mean size (0.06 eV without RPBE)", "signs": "agree"}, "entrance": "PET-MAD pressed the molecule through the layer onto the slab and lifted it off in several ways, and DFT relaxed only the highest point of the lowest one or two, with the height of its centre held and springs that keep its bonds from stretching far, which can raise it. A point whose layer then moved by over 0.8 Å is passed over, so the easiest way in may be lower. It lay 3.2 Å from the slab, and at 0.28 eV against the free molecule in rev-vdW-DF2. It was still 1.8 Å above the layer there, so that energy probably comes from bending the molecule or rearranging the layer, which weren't told apart. It may be a real cost of getting ready to bind, or may be the search's.", "rates": {"about": "By transition-state theory, at kT/h over the highest in free energy of the top and the two sides, with no tunnelling, diffusion or count of equivalent paths. Where two fragments meet, a constant is per site, and is to be multiplied by both coverages. The adsorbate's atoms vibrate harmonically on a rigid slab, with imaginary modes and those under 50 cm⁻¹ raised to that, which understates the entropy of what is loosely bound. They leave out the layer's own vibrations and the entropy of its arrangements.", "°C": [200, 300, 400], "forward": {"rev-vdW-DF2_zero_point_change_to_the_top_eV": -0.05, "rev-vdW-DF2_prefactor_over_the_top_at_300_°C_per_s": "5.8e+10", "log10_rate_constant_per_s": {"rev-vdW-DF2": [-3.3, -0.8, 0.9], "r²SCAN+rVV10": [-3.6, -1.1, 0.6], "optB88-vdW": [-4.6, -1.9, 0.0], "RPBE": [-8.2, -4.9, -2.6], "range": [4.9, 4.1, 3.5], "range_without_RPBE": [1.3, 1.1, 0.9]}}, "backward": {"rev-vdW-DF2_zero_point_change_to_the_top_eV": -0.03, "rev-vdW-DF2_prefactor_over_the_top_at_300_°C_per_s": "5.5e+12", "log10_rate_constant_per_s": {"rev-vdW-DF2": [5.1, 6.5, 7.5], "r²SCAN+rVV10": [3.7, 5.3, 6.4], "optB88-vdW": [5.6, 6.9, 7.8], "RPBE": [5.6, 6.9, 7.8], "range": [1.9, 1.6, 1.4], "range_without_RPBE": [1.9, 1.6, 1.4]}}, "from_the_gas": {"about": "Of an ideal gas that is trapped at every collision, and then either leaves or takes this step, on 15 sites a nm². It assumes a free way to where the path begins, which may be a ready hole in the layer, so the real chance may be orders of magnitude lower.", "collisions_per_site_and_s_at_10_Pa": [12000.0, 11000.0, 10000.0], "log10_chance_per_collision_if_the_way_in_is_free": {"rev-vdW-DF2": [-15.5, -13.3, -11.8], "r²SCAN+rVV10": [-15.0, -12.9, -11.4], "optB88-vdW": [-16.0, -13.7, -12.1], "RPBE": [-24.0, -20.3, -17.7], "range": [9.0, 7.4, 6.3], "range_without_RPBE": [1.0, 0.8, 0.7]}}}, "in_rev-vdW-DF2": {"apart": {"N2O*": "it lies clear of the slab", "N*": "N to 3 Ir", "NO*": "N to 1 Ir"}, "along_the_path": {"before": {"eV_against_the_top_on_the_structures_mesh": 0.0, "parting_N1–N2_Å": 1.73, "bonded": "N to 3 Ir"}, "top": {"eV_against_the_top_on_the_structures_mesh": 0.0, "parting_N1–N2_Å": 1.83, "bonded": "N to 3 Ir"}, "after": {"eV_against_the_top_on_the_structures_mesh": -0.07, "parting_N1–N2_Å": 2.37, "bonded": "N to 3 Ir; N to 1 Ir"}}, "at_the_top": {"bonds_to_the_slab_Å": {"N1–Ir(s)": [1.99, 2.0, 2.0]}, "own_bonds_Å": {"N1–N2": 1.83, "N2–O3": 1.14}, "bader_charge_e": -0.46, "bader_charges_e": {"N1": -0.66, "N2": 0.54, "O3": -0.34}, "work_function_eV": {"the_layer_alone": 6.36, "with_it": 5.95}, "wavenumbers_cm-1": "24i 47 156 193 388 434 550 635 1789", "to_the_nearest_spectators_Å": ["N1–O(l) 3.16", "N1–O(l) 3.16", "O3–O(l) 3.33"], "structure_Å": "N1 0.00 0.00 1.22; N2 0.78 -0.49 2.81; O3 0.26 -1.40 3.28; Ir(s) -1.37 -0.73 -0.02; Ir(s) 1.31 -0.75 -0.09; Ir(s) -0.05 1.56 -0.03; O(l) -0.02 3.16 1.25; O(l) -2.75 -1.56 1.25; O(l) 1.28 -3.85 1.27"}}, "notes": ["N2O* is bound differently on the clean face (N to 1 Ir; O to 1 Ir), so the two faces' values are of unlike states.", "In RPBE the reactant lies above the free molecule at this structure, so barriers and rates from that state mean little there."], "run_times": ["a search for a fragment's layers with the learned potential PET-MAD (114 atoms): 1,346 s on 16 vCPUs (AMD EPYC).", "anneals by molecular dynamics, and relaxations with a learned potential, and not DFT (106 atoms): 139 s on one shared H100.", "relaxations with a learned potential, and not DFT (106 atoms): 1 s on one shared H100.", "rev-vdW-DF2 relaxation of a slab in our DFT code, 5 runs (106 atoms): 68 to 274 s each on 16 vCPUs (AMD EPYC, Intel Xeon).", "rev-vdW-DF2 single point on a slab in our DFT code, with a search for lower electronic states, 3 runs (106 to 109 atoms): 48 to 1,249 s each on 16 vCPUs (AMD EPYC, Intel Xeon).", "a search for a fragment's poses with the learned potential PET-MAD (99 atoms): 608 s on 16 vCPUs (AMD EPYC).", "a search for a step's saddles with the learned potential PET-MAD, 2 runs (99 to 109 atoms): 601 to 2,457 s each on 16 vCPUs (AMD EPYC, Intel Xeon).", "a search for a fragment's poses among spectators with the learned potential PET-MAD (109 atoms): 723 s on 16 vCPUs (AMD EPYC).", "rev-vdW-DF2 search for a saddle and its ends in our DFT code, with the learned potential PET-MAD choosing the steps (109 atoms): 1,806 s on 16 vCPUs (Intel Xeon).", "r²SCAN+rVV10 single point on a slab in our DFT code, with a search for lower electronic states, 2 runs (106 to 109 atoms): 225 to 293 s each on 16 vCPUs (AMD EPYC).", "optB88-vdW single point on a slab in our DFT code, with a search for lower electronic states, 2 runs (106 to 109 atoms): 71 to 194 s each on 16 vCPUs (AMD EPYC, Intel Xeon).", "RPBE single point on a slab in our DFT code, with a search for lower electronic states, 2 runs (106 to 109 atoms): 48 to 86 s each on 16 vCPUs (AMD EPYC, Intel Xeon).", "rev-vdW-DF2 force constants of an adsorbate by finite differences in our DFT code (109 atoms): 875 s on 16 vCPUs (Intel Xeon)."]}